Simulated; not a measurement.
{"formula": "Li8TaNb7O24", "space_group": "R3", "property": "point defect", "of": {"defect": "Ta vacancy"}, "method": {"name": "HSE06 supercell at one k-point, with the atoms relaxed from where r²SCAN left them after a search in PBEsol, and corrected for its size, with r²SCAN's changes of energy in a larger supercell of 160 atoms", "program": "VASP 6.6.1, with our DFT code for the band gap and the permittivities, and pydefect 0.10.1 for the correction", "known_error": "This sort of defect wasn't checked systematically, but donors' levels deeper than 0.1 eV were 0.3 eV from measured ones on average, and anion vacancies' 0.5 eV; those tests had no larger supercell and no relaxation in the hybrid."}, "notes": ["Charges from +3 to −5 were calculated, in a supercell of 80 atoms whose images lie 10.3 Å apart. There, at one mean-value k-point, away from Γ, VASP relaxed 72 defect structures with PBEsol, and then, with r²SCAN, the best at each charge that the defect held. A relaxation stops, often at its first step in the second functional, once it is predicted to gain under 4 meV more in the first or 8 meV in the second, and that gain is counted. One that runs out of steps may have up to 50 meV left. The size correction (after Kumagai and Oba) uses a static permittivity of 25 to 40 by axis.", "But for a few atoms, the crystal's cell is nearly 4 copies of a smaller one. The smaller cell's bands and phonon branches are folded into this one's zone, so a gap may be direct, or a state or mode lie at Γ, only by that folding.", "Each charge's spin was chosen at a k-point that splits degenerate levels, and in PBEsol unless another came close there, so a higher one may be the true one. Only the nearest neighbours are listed, so longer bonds may be left out.", "In such a compound of Nb and Ta, HSE06's gap may be too wide as well as too narrow, and the levels' depths err with it.", "The remaining notes are on the crystal's structure and ground state.", "In a wide-gap oxide of Ti, V, Nb, Ta, Mo or W, the gap in r²SCAN is typically 0 to 15% below the measured edge of absorption, by our tests."], "caution": "Some of these results are doubtful; see the notes after them.", "structure": {"cell": {"a": 10.274, "c": 13.874}, "sites": [["Li", "3a", 0, 0, 0], ["Li", "3a", 0, 0, 0.4978], ["Li", "9b", 0.0001, 0.4999, 0.4984], ["Li", "9b", 0.1666, 0.8326, 0.3323], ["Ta", "3a", 0, 0, 0.7836], ["Nb", "3a", 0, 0, 0.2802], ["Nb", "9b", 0.0021, 0.5017, 0.281], ["Nb", "9b", 0.1666, 0.8334, 0.1135], ["O", "9b", 0.0222, 0.1717, 0.2171], ["O", "9b", 0.022, 0.3508, 0.7168], ["O", "9b", 0.0225, 0.6721, 0.2174], ["O", "9b", 0.0237, 0.8515, 0.7173], ["O", "9b", 0.1494, 0.4777, 0.217], ["O", "9b", 0.1497, 0.6719, 0.7173], ["O", "9b", 0.1616, 0.0185, 0.8834], ["O", "9b", 0.1615, 0.1445, 0.3839]], "relaxed_in": "r²SCAN", "starting_structure": "an ordered model of a disordered alloy, made by putting other elements into a structure from the Materials Project or the Crystallography Open Database and relaxing it with the learned potential PET-OMat"}, "values": {"host_band_gap_eV": 5.13, "stable_charges": [3, 0, -5], "further_charges_may_be_stable": true, "transition_levels": [{"charges": "+3/0", "above_valence_band_eV": 1.5, "below_conduction_band_eV": 3.63}, {"charges": "0/-5", "above_valence_band_eV": 2.47, "below_conduction_band_eV": 2.66}]}, "ground_state": {"method": "r²SCAN", "program": "our DFT code", "energy_above_hull_meV_per_atom": 0, "magnetic_order": "none"}, "notes_on_the_results": {"notes": ["VASP then relaxed the perfect cell and ten of the defect's structures in HSE06, on the same lattice. The perfect cell's atoms moved by up to 0.03 Å, which gained 0.15 eV, and the defect's structures were given the same moves beforehand. The valence-band top is the perfect cell's highest level, moved by r²SCAN's step from its k-point to the true top. The gap of 5.13 eV is HSE06's by our DFT code on r²SCAN's structure, plus the 0.09 eV by which relaxing widened it at the cell's k-point. These values leave out spin–orbit coupling, which narrows the ground state's gap by 0.05 eV.", "A hybrid can put a charge's structures and spins in another order than r²SCAN does, and tends to favour bonds between anions. So any other one that r²SCAN had relaxed was to be repeated too, if by r²SCAN's differences of energy it would come within 0.5 eV of being stable in HSE06, or within 0.8 eV where it has more such bonds than r²SCAN's choice. That added four relaxations, at a charge of +3, +1 and −1, but none of them changes the stable states. These states were compared only in the first supercell.", "With r²SCAN, VASP also relaxed the states that are stable or nearly so in a larger supercell, of 160 atoms whose images lie 12.7 Å apart, and corrected them likewise. That changed their energies by +0.37 eV at +3, +0.25 eV at +2, +0.07 eV at +1, 0.00 eV at 0, +0.06 eV at −1, +0.04 eV at −2, −0.02 eV at −3, +0.05 eV at −4 and +0.11 eV at −5. HSE06 wasn't run in that cell, and its energies at those charges are given the same changes. A still larger cell might move a level by up to as much again, either way.", "As the Fermi level rises through the gap, the defect's charge goes from +3 to 0, then −5. (+3/0) lies 1.50 eV above the valence-band top and 3.63 eV below the conduction-band bottom. It takes more than one electron at once (negative U), and there the charge +2 lies 0.11 eV higher and +1 lies 0.31 eV higher. (0/−5) lies 2.47 eV above the valence-band top and 2.66 eV below the conduction-band bottom. It takes more than one electron at once (negative U), and there the charge −1 lies 0.12 eV higher, −2 lies 0.39 eV higher, −3 lies 0.82 eV higher and −4 lies 0.48 eV higher.", "Counting from the valence-band top, the study from r²SCAN's energies, in HSE06's gap of 5.04 eV on r²SCAN's structure, has (+3/+2) at 1.30 eV; (+2/0) at 1.45 eV; (0/−5) at 2.41 eV.", "At a charge of −5, its 6 nearest O (at first 1.89 to 2.09 Å away) move about 0.25 Å outwards. At a charge of 0, with one unpaired electron and 96% of the atoms' spin on three O, one O atom nearby moves 1.8 Å, into the empty site, and then has 2 O at 1.33 Å. At a charge of +3, with two unpaired electrons and 76% of the atoms' spin on three O, one O atom nearby moves 1.9 Å, and then has 1 O at 1.33 Å, while one other O atom moves 1.8 Å, and 5 atoms have between them formed 3 O–O bonds of 1.28 to 1.40 Å.", "The defect's own relaxation in HSE06 gained 0.06 eV at +3, 0.07 eV at +2, 0.03 eV at +1, 0.03 eV at 0, 0.03 eV at −1, 0.02 eV at −2, 0.02 eV at −3, 0.04 eV at −4 and 0.02 eV at −5.", "The following capture's numbers are only for information, and aren't settled, since one of its two states isn't counted as stable. At a charge of −1 the defect can capture a hole from the valence-band top, which frees 2.59 eV. The atoms then move, and give 2.33 eV to phonons, so the emission peaks at 0.26 eV. Of that relaxation, 0.30 eV is the correction for the cell's size, mostly for the ions' polarisation beyond it. The motion and its forces are only those within the cell. By the forces that set off that motion, the phonons' mean energy is 46 meV, and so the Huang–Rhys factor is 51. That makes the band 0.77 eV wide at half its height in the cold, and 0.91 eV at 300 K. The two states' parabolas cross 0.01 eV up, which is the classical barrier to capture without light. Any error in HSE06's gap passes into these energies. This capture is at the level (0/−1), 2.59 eV above the valence-band top and 2.54 eV below the conduction-band bottom. That isn't among the levels above, since the state at a charge of −1 misses being stable by 0.12 eV where it comes nearest. In that state, with two unpaired electrons and 97% of the atoms' spin on two O, one O atom nearby moves 1.0 Å towards the site, and then has 1 O at 1.20 Å, while one other O atom moves 0.8 Å towards the site.", "At a charge of +1 at least one starting structure didn't settle, or rearranged the whole cell, and is left out. At a charge of −3 or above, the vacancy's holes can bond the anions around it in many ways. So further starting structures brought those anions together, or moved one towards the empty site. The most promising new structures, if any, were also relaxed in r²SCAN, and count where it finds them clearly lower. A still lower one isn't ruled out. At a charge of −5 the correction for the cell's size is 2.1 eV. It takes the charge as a point, and hasn't been tested here at so high a charge, so what rests on that state is less sure than usual.", "The study in r²SCAN has these doubts, which the hybrid hasn't tested. With the Fermi level at the valence-band top, Nb on Ta's site and a distant vacancy of Nb together cost 2.5 eV less, so there this vacancy may turn into such a pair. With the Fermi level at the conduction-band bottom, Li on Ta's site and a distant vacancy of Li together may cost less, so there this vacancy may turn into such a pair.", "Separate calculations, on this crystal or similar ones, suggest that, at a charge of −2, −3, −4 or −5, the vacancy may have a lower structure than this search found, in which an atom of another element has left its own site for the empty one. So a level may be off by some tenths of an eV. The values and notes are for the structures that were found, which may persist behind a barrier that wasn't calculated."]}, "run_times": {"this_property": ["Our DFT code, HSE06 single point with band energies (40 atoms, 3×3×3 k-mesh, bands at 6 k-points): 4.4 min on 16 vCPUs (AMD EPYC).", "Our DFT code, r²SCAN single point with band energies (40 atoms, 54 k-points, bands at 4 k-points): 17 s on 16 vCPUs (AMD EPYC).", "Our DFT code, r²SCAN DFPT Γ-point phonons, permittivity and Born charges with their ground state (40 atoms, 3×3×3 k-mesh, further k-points of its own for the field's response): 2.0 min on 16 vCPUs (AMD EPYC).", "pydefect, finite-size charge corrections, 108 runs: 2 to 5 s each on 4 vCPUs, summing to 4.5 min.", "Its runs, timed or not, include those on the perfect crystal, and the semilocal search for the defect's structures."]}}